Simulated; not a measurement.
{"formula": "Y8AsP3Te3", "space_group": "R-3m", "property": "orbital make-up of the electronic states", "method": {"name": "r²SCAN+rVV10, with Löwdin's projections of the states", "program": "our DFT code", "known_error": "In our tests on 61 crystals, our DFT code and VASP agreed within 0.05 eV on a centre and 1 point on a share nine times in ten, but another choice of orbitals often changes a share by 10 to 60% of itself, and typically moves a centre by 0.1 eV, or by 0.3 for an early metal's d and 0.7 for a metal's p."}, "notes": ["Our DFT code projects the states on free atoms' orbitals, made orthogonal by Löwdin's method, and our own script averages over energy, so counts and shares are approximate.", "A shell's centre is the mean energy of the middle 80% of its filled states, over all its element's atoms, and its marks are the means around their 10% and 90% points. Its count includes its share of the bonds, so a formally empty shell has one too.", "Energies are from the Fermi level, and states are counted down to −17 eV. A shell may have gaps between its marks, so its centre is a mean and needn't be a level. Weight in a distant band can pull a mark far out, and the centre too.", "Densities of states are of both spins, and are converged to about 5%, except beside narrow peaks and in dips. Those at the Fermi level are averaged over about 0.1 eV, so beside a steep edge they take in its tail.", "The rest of the states lies in shells that aren't named, such as most elements' outer s, or in no orbital, as between the atoms. Most metals' empty p shells aren't projected on, so their neighbours' counts and shares take in part of that weight.", "The d shell of Y is wide enough to take in part of the neighbours' states, so its weight in the filled states and at the Fermi level can be too high.", "These states are calculated without spin–orbit coupling, which would split Te 5p."], "values": {"filled_shells": {"Y 4d": {"electrons_per_atom": 2.1, "centre_eV": null, "lower_mark_eV": null, "upper_mark_eV": -0.3}, "As 4s": {"electrons_per_atom": 1.5, "centre_eV": -11.18, "lower_mark_eV": -11.3, "upper_mark_eV": -10.3}, "As 4p": {"electrons_per_atom": 3.9, "centre_eV": -3.06, "lower_mark_eV": -4.5, "upper_mark_eV": -2.5}, "P 3p": {"electrons_per_atom": 3.9, "centre_eV": -3.34, "lower_mark_eV": -4.6, "upper_mark_eV": -2.6}, "Te 5s": {"electrons_per_atom": 1.6, "centre_eV": -12.39, "lower_mark_eV": -12.7, "upper_mark_eV": -11.8}, "Te 5p": {"electrons_per_atom": 4.6, "centre_eV": -4.0, "lower_mark_eV": -5.2, "upper_mark_eV": -2.6}}, "states_at_the_fermi_level_per_eV_per_atom": 0.44, "mean_states_per_eV_per_atom_in_ranges_from_the_fermi_level": {"−1.5 to 0 eV": 0.27, "−0.3 to 0 eV": 0.43, "0 to 0.3 eV": 0.4, "0 to 1.5 eV": 0.51}, "shares_at_the_fermi_level_percent": {"Y 4d": 86, "Te 5p": 4, "P 3p": 3, "As 4p": 1, "the rest": 6}, "states_at_the_fermi_level_per_eV_per_atom_of_its_element": {"Y 4d": 0.71, "As 4s": 0.003, "As 4p": 0.041, "P 3p": 0.066, "Te 5s": 0.003, "Te 5p": 0.09}}, "structure": {"cell": {"a": 8.174, "c": 20.828}, "sites": [["Y", "6c", 0, 0, 0.2637], ["Y", "18h", 0.1618, 0.8382, 0.5935], ["As", "3a", 0, 0, 0], ["P", "9e", 0.5, 0, 0], ["Te", "9d", 0.5, 0, 0.5]], "relaxed_in": "r²SCAN+rVV10", "starting_structure": "a calculated one from the Alexandria database"}, "ground_state": {"method": "r²SCAN+rVV10", "program": "our DFT code", "energy_above_hull_meV_per_atom": 55, "magnetic_order": "none"}, "notes_on_the_results": {"notes": ["Part of Y 4d lies far down, among the s bands, which pull its lower mark down to −8.6 eV, and can pull its centre too, which comes out at −3.00 eV, so neither is given as a value.", "Within 1.5 eV of the Fermi level the density of states, per eV and atom and averaged over about 0.1 eV, is highest (0.69) at the upper end of that range. Unaveraged, it is under 0.002, as in a gap or a very light band, from about −1.72 to −1.22 eV."]}, "run_times": {"this_property": ["Our DFT code, r²SCAN+rVV10 single point with density of states (15 atoms, 6×6×6 k-mesh, 10×10×10 k-mesh for the density of states): 71 s on 16 vCPUs (Intel Xeon)."]}}